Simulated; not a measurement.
{"formula": "Ca2Rh3CuSb4", "space_group": "P-4m2", "property": "plasma frequency and Fermi velocity", "method": {"name": "r²SCAN", "program": "The DFT code and BoltzTraP2 26.3.1", "known_error": "In our tests on 28 metals, its plasma frequencies missed the measured ones by 13% in the median and were mostly too high, most of all in the magnets Fe and FeSn, at 1.7 and 2.6 times the measured."}, "notes": ["BoltzTraP2 interpolated the bands from 252 irreducible k-points. The sums over the Fermi surface are at 300 K, without spin–orbit coupling. The plasma frequency is Drude's, unscreened. All electrons are taken to have one mean free path λ, which isn't calculated. Correlations that make electrons heavier are left out."], "values": {"plasma_frequency_eV": 4.42, "rms_fermi_velocity_1e5_m_per_s": 5.69, "resistivity_times_mean_free_path_1e-16_ohm_m2": 15.0, "lowest_plasma_frequency_eV": 3.23, "highest_plasma_frequency_eV": 4.91, "resistivity_times_mean_free_path_along_best_axis_1e-16_ohm_m2": 12.3, "resistivity_times_mean_free_path_along_worst_axis_1e-16_ohm_m2": 27.5}, "structure": {"cell": {"a": 4.518, "c": 10.487}, "sites": [["Ca", "2g", 0, 0.5, 0.2419], ["Rh", "1a", 0, 0, 0], ["Rh", "2g", 0, 0.5, 0.6238], ["Cu", "1b", 0.5, 0.5, 0], ["Sb", "1c", 0.5, 0.5, 0.5], ["Sb", "1d", 0, 0, 0.5], ["Sb", "2g", 0, 0.5, 0.8707]], "relaxed_in": "r²SCAN", "starting_structure": "a calculated one from the Alexandria database"}, "ground_state": {"method": "r²SCAN", "program": "dft", "energy_above_hull_meV_per_atom": 89, "magnetic_order": "none"}, "notes_on_the_results": {"notes": ["The plasma frequency is 4.91 eV in the ab plane and 3.23 along c, with a root mean square of 4.42. On their own k-mesh, these sums have 0.49 states per eV and atom at the Fermi level.", "The resistivity times λ is 12.3 × 10⁻¹⁶ Ω m² in the ab plane and 27.5 along c, with a harmonic mean of 15.0."]}, "run_times": {"this_property": ["r²SCAN single point with band energies (10 atoms, 216 k-points, bands at 50 k-points): 45 s on 4 vCPUs (AMD EPYC).", "r²SCAN single point with band energies, 4 runs (10 atoms, 216 k-points): from 12 s (bands at 105 k-points) to 45 s (bands at 320 k-points) on 16 vCPUs, summing to 1.9 min.", "BoltzTraP2, band interpolation and Boltzmann transport, 3 runs (10 atoms, 7 bands): from 5 s (50 irreducible k-points) to 5 s (252 irreducible k-points) on 4 vCPUs (AMD EPYC), summing to 15 s.", "Together these used 35 vCPU-minutes."]}}